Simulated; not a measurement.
{"step": "AlH3(N(CH3)3)* → AlH2(N(CH3)3)* + H*", "covered_by": "F*, 10 in the cell, or 9.9 a nm²", "face": "Rh(111)", "about": "Part of a network of reactions for the thermal atomic layer deposition of Rh on itself. The slab was cut from the crystal at rev-vdW-DF2's lattice (a = 3.811 Å), and is 6.6 Å thick, with its lowest 50% of atoms held. In rev-vdW-DF2's tests of this slab with Cl, CO and an adatom, a finer k-mesh than the energies' moved an energy of adsorption by up to 0.01 eV (0.6%), a wider cell (where the site was the same) by 0.04 eV (2.1%), and more held layers by 0.06 eV (3.0%), where the percentages are of those energies' mean size. The clean slab has no moment in rev-vdW-DF2, but r²SCAN+rVV10 has a magnetic state that is 3 meV an atom lower, which isn't used.", "method": "Plane-wave PAW DFT in our DFT code. rev-vdW-DF2 made the structures and vibrations, from starts that learned potentials proposed, and r²SCAN+rVV10, optB88-vdW and RPBE are single points on those structures. optB88-vdW is close kin to rev-vdW-DF2, so their agreement shows little. RPBE has no dispersion, so it binds large fragments too weakly, to the slab and to each other. A star marks what is adsorbed. Energies are electronic, with no zero-point energy unless they say so. PET-MAD ran with D3 dispersion. The slab is Rh64, with its lowest 32 atoms held, in a cell of 1.01 nm² by 25 Å, with a dipole correction. Its k-mesh is 2×2 shifted for structures and 3×3 shifted for energies, which are extrapolated from a Gaussian smearing of 0.2 eV. Each energy had a search for lower electronic states. rev-vdW-DF2's also tested for a magnet, and the other methods have spin only where it found one. In a bond or a structure the slab's atoms are marked (s) and the layer's (l), and z is from the slab's highest atom under the layer alone. Atoms count as bonded within 1.22 times the sum of their covalent radii plus 0.1 Å, and hollows of different stacking aren't told apart. Wavenumbers are with the slab held still, so by the reduced mass the stretch of a bond to one of its atoms is too low, by up to about half where that atom is much the lighter. The layer is held still too, so the stretch of a heavy atom's bond to one of its light atoms can be several times too low. The layer's copies are spectators, and whatever the equation names is added to them. Every structure has that same count, which stay whole on the slab but are arranged anew, and its energy is taken against the layer alone, as its own search arranged it, which needn't be the lowest way. What is added can squeeze the spectators into the rest of a small cell, which can cost more than on a wide face at this coverage. Only a metal atom that is added, bare or in a complex, may bond to spectators, and not if one of its ligands is their like. Any other bond to one counts as another species, and so as another step. Whether such a layer would form, or last at a process's temperature, isn't tested here. Each reactant and product is at its lowest found, in a cell of its own with the whole layer. But AlH3(N(CH3)3)* was sought by landing the free molecule, so a lower form may lie behind a barrier. A path may pass through such a form, and the values still count from the given one.", "the_layer_alone_in_rev-vdW-DF2": {"copies_by_their_bonds": {"F to 2 Rh": 4, "F to 1 Rh": 3, "F to 3 Rh": 3}}, "search": "The learned potential PET-MAD began 18 scans and 40 guesses with the bonds half made, tried tops in 64 further arrangements of the spectators, and refined the lowest. DFT tried 2 of its lowest paths, and a lower one may exist. Moves between sites, of the spectators too, are taken to be faster than the step.", "known_errors": ["Against 15 barriers of small molecules on Ru, Rh, Ir and NiAl, derived from measurements (three are those of functionals that match molecular beams, one of them RPBE), the mean absolute error was 0.41 eV (46% of the mean size) in rev-vdW-DF2, 0.50 (55%) in r²SCAN+rVV10, 0.35 (39%) in optB88-vdW and 0.16 (18%) in RPBE. On average rev-vdW-DF2 put the 7 from the gas 0.56 eV (77%) too low, the 5 splittings on the surface 0.29 eV (31%) too low and the 3 recombinations 0.28 eV (22%) too high. In rev-vdW-DF2, 29 differences between them of over 0.2 eV (0.87 on average) were 58% off, and 86% had the right sign. So rev-vdW-DF2 missed our pass mark (0.2 eV and 25%, with differences under 50% off and 85% right in sign). RPBE met it. Trends between faces are barely tested. No measured case had a halogen, a precursor or a large ligand, or was on Mo or a silicide.", "In all 26 whole reactions that were checked against tabulated enthalpies (of metal halides, carbonyls and RuO₄), all four methods put the way from the gaseous precursor to the film too far uphill, by a mean 1.6 to 1.9 eV a molecule (47% to 57% of the mean size). Their spread doesn't show this error, and how it's shared among the steps is unknown.", "That check is of clean faces. Among spectators only two values were checked, water's binding among O on Ru and CO's barrier to burning among O on Rh (with 0.44 of a layer, against the measured 0.5), and the mean absolute error was 0.18 eV (20% of the mean size) in rev-vdW-DF2, 0.33 (37%) in r²SCAN+rVV10, 0.18 (21%) in optB88-vdW and 0.27 (30%) in RPBE. These are too few for a pass.", "A lower arrangement may exist. A fragment that is no step's reactant has seldom had such a start.", "Of 161 random states and tops on covered faces, a search twice as long from another seed found one lower by over 0.1 eV for 29 (18%), by 1.12 eV at most, and only a higher one for 25. It found one for 1 of the 2 that had none.", "In 14 random cases with no spin in the narrower cells, VASP's r²SCAN+rVV10 gave the saddles' heights over their two ends within 0.008 eV of this program's on average (1.0% of their mean size), and 0.04 eV at worst."], "outcome": "On the lowest proposed path DFT couldn't converge this step's saddle, so the barrier is only an estimate, which may be too high or too low. The top is no stationary point: DFT relaxed it with its reacting coordinates held where PET-MAD's path was highest, and with springs on any other bond within the adsorbate that was about to part. Its distances from the slab were held too, as a first relaxation slid away from that point or was otherwise unsound. ", "in_rev-vdW-DF2": {"apart": {"AlH3(N(CH3)3)*": "Al to 3 Rh; H to 1 Rh (×3)", "H*": "H to 3 Rh"}, "at_the_top": {"bonds_to_the_slab_Å": {"Al1–Rh(s)": [2.39, 2.4, 2.85], "H15–Rh(s)": [1.63], "H16–Rh(s)": [1.61], "H17–Rh(s)": [1.61]}, "own_bonds_Å": {"Al1–N6": 1.92, "C2–N6": 1.5, "N6–C7": 1.5, "Al1–C11": 2.51, "N6–C11": 1.47, "Al1–H15": 1.81, "Al1–H16": 1.9, "Al1–H17": 1.89}, "bader_charge_e": 1.7, "bader_charges_e": {"Al1": 2.36, "C2": 0.26, "N6": -1.21, "C7": 0.26, "C11": 0.27}, "work_function_eV": {"the_layer_alone": 7.8, "with_it": 5.39}, "wavenumbers_cm-1": "72i 53 86 175 179 254 264 285 311 331 353 384 409 418 429 471 493 605 805 896 907 955 1000 1040 1077 1093 1099 1223 1227 1245 1403 1411 1427 1428 1436 1452 1461 1467 1487 1772 1868 1887 2915 2942 2944 3015 3026 3028 3041 3054 3074", "to_the_nearest_spectators_Å": ["Al1–F(l) 1.78", "H9–F(l) 2.27", "H5–F(l) 2.37"], "structure_Å": "Al1 0.00 0.00 1.92; C2 0.56 -1.86 4.02; H3 0.66 -1.98 5.11; H4 -0.39 -2.31 3.69; H5 1.38 -2.36 3.50; N6 0.58 -0.40 3.70; C7 1.90 0.18 4.12; H8 2.01 0.03 5.21; H9 2.71 -0.33 3.58; H10 1.92 1.25 3.89; C11 -0.53 0.31 4.35; H12 -0.39 0.26 5.45; H13 -1.49 -0.14 4.11; H14 -0.53 1.37 4.07; H15 0.81 1.58 1.58; H16 1.59 -0.97 1.54; H17 -1.02 -1.55 1.55; Rh(s) 1.78 -1.01 -0.06; Rh(s) 0.50 1.34 0.00; Rh(s) -0.90 -1.10 0.00; F(l) -1.58 0.80 2.13; F(l) 4.16 -0.61 1.86; F(l) 0.52 -3.84 1.87"}}, "notes": ["Where a top lies below the reactants or the products, the barrier is only the rise to the higher of those."], "doubts": ["The barrier to getting through the layer from the gas has no estimate here, and may be what limits this step.", "Some of these results are doubtful; see the notes after them."], "notes_on_the_results": {"doubts": ["In rev-vdW-DF2 1 of 3 starts of AlH3(N(CH3)3)* didn't stay as they were. The lowest of those became AlH(N(CH3)3)* + 2 H*, 4.55 eV below the given state, which may be short-lived.", "On PET-MAD 37 of 56 starts of AlH3(N(CH3)3)* broke up, so it may split where it reaches the slab, as most of those starts put it in a ready hole in the layer. Its state is only the lowest that stayed whole.", "On PET-MAD 73 of 112 starts of AlH3(N(CH3)3)* on the clean face broke up, so it may split as it lands. Its state is only the lowest that stayed whole."]}, "run_times": ["a search for a fragment's layers with the learned potential PET-MAD (88 atoms): 1,709 s on 16 vCPUs (AMD EPYC).", "anneals by molecular dynamics, and relaxations with a learned potential, and not DFT (74 atoms): 104 s on one shared H100.", "relaxations with a learned potential, and not DFT (74 atoms): 1 s on one shared H100.", "rev-vdW-DF2 relaxation of a slab in our DFT code, 4 runs (74 atoms): 43 to 80 s each on 16 vCPUs (AMD EPYC).", "rev-vdW-DF2 single point on a slab in our DFT code, with a search for lower electronic states, 4 runs (74 to 91 atoms): 21 to 721 s each on 16 vCPUs (AMD EPYC, Intel Xeon).", "a search for a fragment's poses with the learned potential PET-MAD (81 atoms): 1,325 s on 16 vCPUs (AMD EPYC).", "a search for a step's saddles with the learned potential PET-MAD, 2 runs (81 to 91 atoms): 623 to 2,311 s each on 16 vCPUs (AMD EPYC).", "a search for a fragment's poses among spectators with the learned potential PET-MAD (91 atoms): 2,735 s on 16 vCPUs (Intel Xeon).", "rev-vdW-DF2 search for a saddle and its ends in our DFT code, with the learned potential PET-MAD choosing the steps, 2 runs (91 atoms): 1,608 to 3,105 s each on 16 vCPUs (AMD EPYC, Intel Xeon).", "r²SCAN+rVV10 single point on a slab in our DFT code, with a search for lower electronic states, 2 runs (74 to 91 atoms): 199 to 402 s each on 16 vCPUs (AMD EPYC, Intel Xeon).", "optB88-vdW single point on a slab in our DFT code, with a search for lower electronic states, 2 runs (74 to 91 atoms): 104 to 153 s each on 16 vCPUs (Intel Xeon).", "RPBE single point on a slab in our DFT code, with a search for lower electronic states, 2 runs (74 to 91 atoms): 43 to 83 s each on 16 vCPUs (AMD EPYC, Intel Xeon).", "rev-vdW-DF2 relaxation of a held top in our DFT code, with the learned potential PET-MAD choosing the steps (91 atoms): 367 s on 16 vCPUs (AMD EPYC).", "rev-vdW-DF2 force constants of an adsorbate by finite differences in our DFT code, 3 runs (91 atoms): 704 to 1,030 s each on 16 vCPUs (AMD EPYC, Intel Xeon)."]}